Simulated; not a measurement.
{"formula": "Gd2SnI2", "space_group": "P-3m1", "property": "relaxed structure and formation energy", "method": {"name": "r²SCAN+rVV10", "program": "dft", "known_error": "On layered crystals in our tests, it missed measured formation enthalpies by 0.08 eV per atom and volumes by 1.9% on average. Its competing phases and elements may have used any of our builds. Put on one zero, their energies agreed within 0.13 meV per atom in nine of ten, but about one magnetic run in fifty ended in another state."}, "notes": ["A learned potential took the relaxation's first steps, and DFT finished it. No distortion of lower symmetry was looked for, except any that an order of spins or orbitals brings, so the crystal may be unstable against one.", "The values with spin–orbit coupling rest on a further run, with no atom moved and the spins started along c. All the others leave it out.", "The hull is built from a list of measured and predicted phases of these elements, in the same method. Most of those were relaxed by a learned potential and then loosely by DFT, which in a few left the potential's cell as it was.", "Our list of phases has no other structure of this formula, so none was compared.", "With spin–orbit coupling a gap in r²SCAN+rVV10 is usually too narrow, so it needn't be nearer the real one than the gap without.", "r²SCAN+rVV10 can choose the wrong magnetic order, or give one to a crystal that really has none."], "caution": "Some of these results are doubtful; see the notes after them.", "structure": {"cell": {"a": 4.399, "c": 10.733}, "sites": [["Gd", "2d", "1/3", "2/3", 0.1601], ["Sn", "1a", 0, 0, 0], ["I", "2d", "1/3", "2/3", 0.6597]], "relaxed_in": "r²SCAN+rVV10", "before_relaxation": {"source": "a calculated one, made by putting other elements into a structure from the Materials Project or the Crystallography Open Database and relaxing it with the learned potential PET-OMat", "space_group": "P-3m1", "cell": {"a": 4.432, "c": 11.536}, "sites": [["Gd", "2d", "1/3", "2/3", 0.1511], ["Sn", "1a", 0, 0, 0], ["I", "2d", "1/3", "2/3", 0.6821]]}}, "values": {"formation_energy_eV_per_atom": -1.276, "energy_above_hull_meV_per_atom": 0, "cohesive_energy_eV_per_atom": 4.27, "band_gap_eV": 0.12, "gap_is_direct": false, "least_direct_gap_eV": 0.53, "density_g_per_cm3": 6.34, "volume_Å3_per_atom": 35.97, "magnetic_order": "antiferromagnetic", "kind_of_order_is_decided_in_this_method": true, "net_moment_μB_per_formula_unit": 0.0, "formation_energy_with_spin_orbit_eV_per_atom": -1.268, "band_gap_with_spin_orbit_eV": 0.0, "dimensions_of_bonding": 2, "is_polar": false, "nearest_neighbours_Å": {"Gd–Sn": 3.07, "Gd–I": 3.19}, "neighbours": {"Gd": "3 Sn at 3.07 Å and 3 I at 3.19 Å", "Sn": "6 Gd at 3.07 Å [octahedron]", "I": "3 Gd at 3.19 Å"}, "lowest_mixture_of_other_formulas": [{"formula": "Gd5Sn4", "space_group": "Pnma", "share_of_atoms": 0.45, "formation_energy_eV_per_atom": -0.885, "structure_is_by_analogy": true}, {"formula": "GdI3", "space_group": "R-3", "share_of_atoms": 0.4, "formation_energy_eV_per_atom": -1.594, "structure_is_by_analogy": true}, {"formula": "GdI2", "space_group": "R3m", "share_of_atoms": 0.15, "formation_energy_eV_per_atom": -1.533, "structure_is_from": "Alexandria"}], "energy_above_that_mixture_meV_per_atom": -10}, "notes_on_the_results": {"notes": ["Through its 3 I, Gd shares corners with 6 Gd (Gd–I–Gd 87°). That count leaves out Sn.", "The strongest bonds, judged by their lengths, form layers, and the shortest contact between those is I–I at 4.27 Å.", "The formation energy is relative to ferromagnetic hcp Gd, grey Sn and solid I₂.", "The band gap is indirect, from Γ to M. The least direct gap lies at M.", "With spin–orbit coupling any gap is at most 0.01 eV.", "In r²SCAN+rVV10, a gap as narrow as this crystal's is often half the real one, or less."]}, "run_times": {"relaxation_and_ground_state": ["r²SCAN+rVV10 single point, 13 runs (spin-polarised): from 5 s (5 atoms, 54 k-points) to 42 s (10 atoms, 128 k-points, light settings) on 4 vCPUs, summing to 4.1 min.", "r²SCAN+rVV10 single point, 3 runs (10 atoms, spin-polarised, light settings): from 6 s (128 k-points) to 10 s (96 k-points) on 16 vCPUs (AMD EPYC), summing to 25 s.", "r²SCAN+rVV10 relaxation, 4 runs (5 atoms, spin-polarised): from 16 s (243 k-points, 3 steps) to 77 s (605 k-points, 4 steps) on 4 vCPUs, summing to 2.7 min.", "r²SCAN+rVV10 single point with band energies, 3 runs (5 atoms, spin-polarised): from 16 s (72 k-points, bands at 8 k-points) to 55 s (243 k-points, bands at 70 k-points) on 4 vCPUs (Intel Xeon), summing to 95 s.", "r²SCAN+rVV10+SOC single point with band energies (5 atoms, 72 k-points, bands at 8 k-points): 38 s on 4 vCPUs (AMD EPYC).", "Together these used 43 vCPU-minutes."]}}